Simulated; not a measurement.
{"formula": "Ta4GaC2S", "space_group": "P-6m2", "property": "relaxed structure and formation energy", "method": {"name": "r²SCAN", "program": "dft", "known_error": "On alloys and other crystals with few anions or none in our tests, it missed measured formation enthalpies by 0.05 eV per atom and volumes by 1.5% on average. Its competing phases and elements may have used any of our builds. Put on one zero, their energies agreed within 0.13 meV per atom in nine of ten, but about one magnetic run in fifty ended in another state."}, "notes": ["A learned potential took the relaxation's first steps, and DFT finished it. No distortion of lower symmetry was looked for, except any that an order of spins or orbitals brings, so the crystal may be unstable against one.", "The values with spin–orbit coupling rest on a further run, with no atom moved. All the others leave it out.", "The hull is built from a list of measured and predicted phases of these elements, in the same method. Most of those were relaxed by a learned potential and then loosely by DFT, which in a few left the potential's cell as it was.", "In our tests the cohesive energies of 22 transition metals missed by 0.4 eV per atom on average, and a compound carries its elements' errors in proportion.", "The states at the Fermi level are averaged over about 0.1 eV.", "A label such as Ta1 counts that element's sites, in the structure's order.", "Our list of phases has no other structure of this formula, so none was compared."], "values": {"formation_energy_eV_per_atom": -0.681, "energy_above_hull_meV_per_atom": 77, "cohesive_energy_eV_per_atom": 7.29, "band_gap_eV": 0.0, "states_at_fermi_level_per_eV_per_atom": 0.3, "unenhanced_sommerfeld_coefficient_mJ_per_K2_per_mol_of_atoms": 0.7, "density_g_per_cm3": 12.7, "volume_Å3_per_atom": 13.89, "magnetic_order": "none", "formation_energy_with_spin_orbit_eV_per_atom": -0.678, "band_gap_with_spin_orbit_eV": 0.0, "states_at_fermi_level_with_spin_orbit_per_eV_per_atom": 0.3, "dimensions_of_bonding": 3, "is_polar": false, "nearest_neighbours_Å": {"Ta–C": 2.18, "Ta–S": 2.59, "Ta–Ga": 2.81}, "neighbours": {"Ta1": "3 C at 2.19 Å, 3 S at 2.59 Å and 10 Ta (3 at 2.96, 6 at 3.21 and 1 at 3.60 Å) [TaC₃S₃ octahedron, angles 77 to 94°]", "Ta2": "3 C at 2.18 Å, 3 Ga at 2.81 Å and 9 Ta (3 at 2.96 and 6 at 3.21 Å)", "Ga": "6 Ta at 2.81 Å and 6 Ga at 3.21 Å [anticuboctahedron]", "C": "6 Ta (3 at 2.18 and 3 at 2.19 Å)", "S": "6 Ta at 2.59 Å"}, "lowest_mixture_of_other_formulas": [{"formula": "Ta3GaC2", "space_group": "P6_3/mmc", "share_of_atoms": 0.469, "formation_energy_eV_per_atom": -0.64, "structure_is_by_analogy": true}, {"formula": "Ta5S8", "space_group": "P6_3/mmc", "share_of_atoms": 0.203, "formation_energy_eV_per_atom": -1.24, "structure_is_by_analogy": true}, {"formula": "Ta2GaC", "space_group": "P6_3/mmc", "share_of_atoms": 0.188, "formation_energy_eV_per_atom": -0.577, "structure_is_from": "the Materials Project"}, {"formula": "Ta2C", "space_group": "P-3m1", "share_of_atoms": 0.141, "formation_energy_eV_per_atom": -0.698, "structure_is_from": "the Materials Project"}], "energy_above_that_mixture_meV_per_atom": 77}, "structure": {"cell": {"a": 3.211, "c": 12.442}, "sites": [["Ta", "2g", 0, 0, 0.3552], ["Ta", "2h", "1/3", "2/3", 0.1698], ["Ga", "1a", 0, 0, 0], ["C", "2i", "2/3", "1/3", 0.2615], ["S", "1d", "1/3", "2/3", 0.5]], "relaxed_in": "r²SCAN", "before_relaxation": {"source": "a calculated one from the Open Quantum Materials Database", "space_group": "P-6m2", "cell": {"a": 3.205, "c": 12.635}, "sites": [["Ta", "2g", 0, 0, 0.3558], ["Ta", "2h", "1/3", "2/3", 0.1697], ["Ga", "1a", 0, 0, 0], ["C", "2i", "2/3", "1/3", 0.261], ["S", "1d", "1/3", "2/3", 0.5]]}}, "notes_on_the_results": {"notes": ["Through its 3 C and 3 S, Ta1 shares a face with 1 Ta, edges with 9 Ta, and corners with 9 Ta (Ta–C/S–Ta 138 to 179°). Through its 3 C, Ta2 shares edges with 3 Ta, and corners with 9 Ta (Ta–C–Ta 95 to 179°). That count leaves out Ga.", "The formation energy is relative to bcc Ta, α-Ga, graphite and orthorhombic S₈.", "No lower state came from starting with parallel spins."]}, "run_times": {"relaxation_and_ground_state": ["The learned potential PET-MAD, first guess at the structure, which DFT may not use (8 atoms): 10 s on 4 vCPUs (Intel Xeon).", "r²SCAN single point, 5 runs (8 atoms): from 8 s (363 k-points, light settings) to 17 s (900 k-points) on 4 vCPUs (AMD EPYC), summing to 60 s.", "r²SCAN relaxation (8 atoms, 432 k-points, 7 steps): 21 s on 4 vCPUs (AMD EPYC).", "r²SCAN single point with band energies (8 atoms, 576 k-points, bands at 184 k-points): 18 s on 4 vCPUs (AMD EPYC).", "r²SCAN single point with density of states (8 atoms, 243 k-points, 1,944-point k-mesh for the density of states): 16 s on 4 vCPUs (AMD EPYC).", "r²SCAN+SOC single point with density of states (8 atoms, 243 k-points, 1,944-point k-mesh for the density of states): 16 s on 16 vCPUs (AMD EPYC).", "Together these used 13 vCPU-minutes."]}}